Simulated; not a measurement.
{"formula": "SnS2", "space_group": "P-3m1", "property": "point defect", "of": {"defect": "Al on Sn's site"}, "method": {"name": "DD-RSH-CAM supercell at one k-point, with the atoms held where r²SCAN+rVV10 left them after a search in PBEsol, and corrected for its size", "program": "VASP 6.6.1, with our DFT code for the band gap and the permittivities, and pydefect 0.10.1 for the correction", "known_error": "Four deep acceptors' levels were 0.4 to 1.2 eV deeper than measured."}, "notes": ["Charges from +1 to −1 were calculated, in a supercell of 54 atoms whose images lie 11.0 Å apart. There, at one mean-value k-point, away from Γ, VASP relaxed seven defect structures with PBEsol, and then, with r²SCAN+rVV10, the best at each charge that the defect held. A relaxation stops, often at its first step in the second functional, once it is predicted to gain under 4 meV more in the first or 8 meV in the second, and that gain is counted. One that runs out of steps may have up to 50 meV left. The size correction (after Kumagai and Oba) uses a static permittivity of 5.6 to 17.0 by axis.", "VASP then ran DD-RSH-CAM on four of the defect's structures and on the perfect cell, with the atoms held. Those are the states that were stable in r²SCAN or might become so, and the hybrid hasn't tested any other charge. The valence-band top is the perfect cell's highest level, moved by r²SCAN's step from its k-point to the true top, and the gap of 2.7 eV is DD-RSH-CAM's by our DFT code. These values leave out spin–orbit coupling, which hardly changes the ground state's gap. DD-RSH-CAM's share of exact exchange falls from 100% at short range to 15% at long range, which is the inverse of the crystal's electronic permittivity, and is half way between at 0.4 Å.", "This Al has no valence electron left to give once the defect's charge is −1, so at +1 the further holes are on the host's atoms, some of which may have formed a new bond. Only the nearest neighbours are listed, so longer bonds may be left out.", "The remaining notes are on the crystal's structure and ground state.", "The gap in r²SCAN+rVV10 is typically 20 to 30% too narrow, by our tests."], "caution": "Some of these results are doubtful; see the notes after them.", "values": {"host_band_gap_eV": 2.69, "stable_charges": [1, -1], "further_charges_may_be_stable": true, "transition_levels": [{"charges": "+1/-1", "above_valence_band_eV": 0.87, "below_conduction_band_eV": 1.82}]}, "structure": {"cell": {"a": 3.661, "c": 5.965}, "sites": [["Sn", "1a", 0, 0, 0], ["S", "2d", "1/3", "2/3", 0.2455]], "relaxed_in": "r²SCAN+rVV10", "starting_structure": "a measured one from the Crystallography Open Database"}, "ground_state": {"method": "r²SCAN+rVV10", "program": "our DFT code", "energy_above_hull_meV_per_atom": 0, "magnetic_order": "none"}, "notes_on_the_results": {"notes": ["As the Fermi level rises through the gap, the defect's charge goes from +1 to −1. (+1/−1) lies 0.87 eV above the valence-band top and 1.82 eV below the conduction-band bottom. It takes more than one electron at once, but there the charge 0 lies 0.10 eV higher, so near that a negative U isn't shown.", "Counting from the valence-band top, the study from r²SCAN+rVV10's energies, in HSE06's gap of 2.3 eV, has (+1/0) unsettled at 0.44 eV; (0/−1) at 0.71 eV. That puts (0/−1) 1.61 eV below HSE06's conduction-band bottom. That study's energy at a charge of 0 isn't plain r²SCAN's, whose self-interaction tends to spread a carrier. The trapped hole's energy is taken from its orbital, as calculated in the same structure without that carrier.", "At a charge of −1, it has 6 S at 2.46 to 2.49 Å, where Sn had 6 S at 2.57 Å. At a charge of +1, it has 6 S at 2.29 to 2.52 Å, where Sn had 6 S at 2.57 Å, and lies 0.4 Å off the site, and 2 S atoms have moved 0.7 Å towards the defect's site.", "With self-interaction taken out, the study in r²SCAN traps a hole 0.71 eV from the valence-band top, at a charge of 0. Methods can differ by half an eV or more on such a carrier, even on one structure."]}, "run_times": {"this_property": ["Our DFT code, r²SCAN DFPT permittivity and Born charges with their ground state (3 atoms, 243 k-points, further k-points of its own for the field's response): 18 s on 4 vCPUs (AMD EPYC).", "Our DFT code, RPA@r²SCAN dielectric matrix at one q-point with its ground state (3 atoms, 9 k-points, 621 empty bands, 150 eV screening cutoff): 5 s on 4 vCPUs (AMD EPYC).", "Our DFT code, DD-RSH-CAM single point (3 atoms, 196 k-points): 13 s on 16 vCPUs (AMD EPYC).", "Our DFT code, DD-RSH-CAM's screened stand-in single point with band energies (3 atoms, 196 k-points, bands at 3 k-points): 21 s on 16 vCPUs (AMD EPYC).", "Our DFT code, r²SCAN single point, 2 runs (3 atoms): 3 s (196 k-points) and 4 s (700 k-points) on 4 vCPUs.", "Our DFT code, r²SCAN single point with band energies, 4 runs (3 atoms): from 3 s (196 k-points, bands at 32 k-points) to 7 s (288 k-points, bands at 4 k-points) on 4 vCPUs, summing to 18 s.", "Our DFT code, HSE06 single point with band energies (3 atoms, 196 k-points, bands at 3 k-points): 13 s on 16 vCPUs (AMD EPYC).", "Our DFT code, r²SCAN DFPT Γ-point phonons, permittivity and Born charges with their ground state (3 atoms, 243 k-points, further k-points of its own for the field's response): 20 s on 4 vCPUs (AMD EPYC).", "pydefect, finite-size charge corrections, 14 runs: 2 to 3 s each on 4 vCPUs, summing to 33 s.", "Its runs, timed or not, include those on the perfect crystal, and the semilocal search for the defect's structures."]}}